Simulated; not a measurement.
{"material": "amorphous SiO₂/largely crystalline HfO₂ with an oxide layer of 75% Ti and 25% Sr", "family": "dipole layers between amorphous silica and largely crystalline hafnia", "design": {"dopant": "Ti", "codopant": "Sr", "share": 25}, "added_cations_1e14_per_cm2": {"Sr": 1.81, "Ti": 5.44}, "method": "Learned potentials made this structure. NEP89 quenched the two films, and PET-MAD relaxed them, and then, with every mass set to 25 u, melted the middle of the stack at 5000 K, held it at 3200 K for 4.5 ps, cooled it to 1400 K in 9 ps and then to 100 K, and relaxed it. r²SCAN at 500 eV (PAW, Γ point, dipole correction) then relaxed it for up to 12 steps, towards 0.12 eV/Å. Atoms tagged 0 stayed where the potentials put them, and those tagged 2 moved as one body. The undoped stacks' and crystalline oxides' values were calculated beforehand in the DFT code, with the same PAW files. A threshold shift is the vacuum step of a blank, which is the same stack with a layer of HfO₂, less this stack's.", "check_against_measurements": "This method missed its check: for six elements, differences between mean shifts were 0.32 V off, where 0.25 was allowed and predicting no change gives 0.44. That supports a large change's direction, and not its size. The other quantities are unchecked. Measured with Sr alone, in other stacks: the most negative of five caps of unknown dose (Kirsch et al., Applied Physics Letters, 2008), whose shifts were 0.25 to 0.6 V in size (Sivasubramani et al., VLSI Symposium 2007). Measured with Ti alone, in other stacks: about +0.25 V for 1 nm of its oxide (Maeng et al., Applied Physics Letters 96, 082905, 2010).", "limits": "There is no silicon channel, gate metal or fixed charge, and the layer was put at the interface by hand. The potentials have no explicit long-range electrostatics. PET-MAD's energies favour large dipoles more than r²SCAN's do, so it probably exaggerates differences between layers. The slab's free faces can set its gap. The melt's height is fixed by an assumed volume for each oxide, which the added thickness mostly repeats.", "note": "This is one small glass. Its step scatters from glass to glass by 0.6 to 1.2 V, depending on the layer, so only the mean of many is a prediction. A state's shares are as the DFT code divides it among the atoms, and another division would give other shares.", "zero_of_the_shifts": "The blank only adds HfO₂ to HfO₂, which should shift nothing, yet its vacuum step lies 0.26 ± 0.05 V from that of the stack with no layer, for an unknown cause. So the zero of these shifts is unsure by about that much, and those from the blank were mostly more negative than the measured ones.", "threshold_shift_of_all_cells_V": {"mean": -0.443, "standard_error": 0.079, "cells": 128, "mean_from_the_stack_with_no_layer": -0.178}, "r2SCAN": {"vacuum_step_hafnia_less_silica_eV": -0.739, "slab_gap_eV": 3.067, "highest_filled_state_shares": {"O": 0.95, "Si": 0.0, "Hf": 0.05, "Ti": 0.0, "Sr": 0.0}, "lowest_empty_state_shares": {"O": 0.21, "Si": 0.02, "Hf": 0.01, "Ti": 0.76, "Sr": 0.0}, "threshold_shift_V": -1.102, "largest_force_left_eV_per_angstrom": 0.026, "dopants": {"Sr": {"effective_coordination_number": 6.43, "oxygen_bond_angstrom": 2.6, "share_of_its_oxygens_on_Si": 0.23, "share_of_its_oxygens_on_Hf": 0.77}, "Ti": {"effective_coordination_number": 4.15, "oxygen_bond_angstrom": 1.851, "share_of_its_oxygens_on_Si": 0.46, "share_of_its_oxygens_on_Hf": 0.54}}, "Si_O_Si_bridges": 40, "oxygens_on_one_Si": 16, "O_O_bonds": 0}, "structure_from_the_learned_potentials": {"cell_angstrom": [10.5, 10.5, 29.0], "elements": "O Si O Si O O Si Si O Si O Si O O O O Si O O O O Si Si O O O Si O O O O O Si O O O O Si O O O O Si O O Si Si Si O O O Si O O Si O O O O O O Si Si O O O O O Si Si Si Si O Hf O O Hf O O O Hf Hf O O O Hf O Hf O Hf O O Hf O O O O Hf O O O O O Hf Hf O O Hf Hf O O Hf Hf O Hf O O Hf O O O O O O O O Hf O Hf O Hf O O O O O O Hf O O O Hf Hf Hf O Ti Ti O O O Ti O O O O Ti O Ti O Sr O O Ti Sr O O", "tags": "0011100001111100010101111001100101010111011010111111001101100000000000111122222221121211112122221211111121212222222221211112222111221212111121111111111111111111111111", "positions_angstrom": [[10.264, 2.8, 5.348], [2.263, 7.018, 6.893], [6.693, 4.991, 14.669], [6.357, 9.532, 12.15], [3.93, 7.243, 10.548], [3.798, 2.827, 8.138], [10.419, 5.594, 7.388], [8.931, 3.667, 5.857], [3.517, 6.931, 5.89], [4.253, 7.378, 12.101], [6.324, 2.298, 9.463], [3.43, 2.494, 9.681], [5.282, 6.24, 12.537], [4.104, 1.013, 9.904], [2.628, 7.058, 8.473], [5.298, 7.05, 7.713], [6.586, 6.3, 8.306], [6.848, 10.181, 13.512], [7.691, 7.498, 8.371], [8.782, 6.545, 10.423], [1.378, 5.684, 6.709], [0.45, 2.001, 10.748], [0.192, 9.868, 14.675], [9.586, 2.438, 9.924], [0.455, 0.394, 10.807], [4.754, 1.205, 6.196], [3.985, 2.627, 6.533], [6.324, 10.435, 10.798], [2.048, 7.529, 17.769], [5.816, 10.239, 8.167], [1.142, 0.468, 5.978], [3.072, 8.099, 15.572], [9.658, 3.0, 8.418], [1.753, 3.056, 14.302], [2.437, 2.69, 5.985], [0.246, 2.548, 12.228], [10.167, 6.987, 8.165], [8.575, 7.246, 11.864], [1.886, 2.52, 10.15], [4.805, 8.91, 12.446], [7.506, 3.908, 5.071], [1.694, 8.658, 10.454], [5.686, 0.742, 9.538], [3.308, 9.922, 7.288], [9.577, 3.445, 14.417], [5.055, 7.336, 6.126], [0.542, 9.614, 9.857], [9.072, 7.535, 9.182], [6.286, 5.274, 9.625], [6.584, 3.723, 11.706], [9.541, 8.986, 9.681], [0.301, 2.529, 13.83], [1.452, 8.335, 6.385], [1.031, 9.946, 8.385], [2.372, 7.216, 10.067], [4.297, 3.639, 10.453], [5.306, 8.948, 5.903], [1.485, 6.271, 11.061], [2.941, 7.326, 13.019], [5.923, 6.235, 5.261], [10.247, 4.506, 8.57], [1.723, 9.815, 6.963], [6.281, 4.722, 5.832], [6.855, 5.044, 7.321], [4.933, 3.802, 5.904], [8.547, 2.899, 7.24], [9.44, 5.187, 6.167], [0.447, 2.175, 7.833], [0.943, 2.064, 6.264], [4.836, 10.209, 6.861], [2.764, 6.804, 16.481], [5.918, 3.754, 10.212], [8.131, 7.116, 15.562], [0.651, 9.267, 18.192], [0.693, 6.484, 23.866], [0.688, 8.925, 23.927], [9.442, 2.537, 23.505], [2.438, 6.533, 21.907], [4.188, 6.482, 23.864], [2.44, 1.285, 21.923], [2.438, 7.779, 23.496], [5.923, 6.913, 19.747], [4.149, 7.814, 19.63], [9.439, 9.258, 22.114], [0.732, 3.25, 16.91], [5.941, 2.537, 23.505], [6.068, 0.272, 18.275], [4.429, 4.236, 18.362], [6.352, 3.155, 18.817], [2.478, 6.689, 19.733], [5.936, 6.537, 21.906], [0.053, 1.024, 14.465], [0.692, 5.12, 22.389], [2.439, 4.003, 22.108], [7.69, 8.925, 23.929], [0.69, 3.682, 23.924], [0.903, 2.54, 19.809], [9.439, 7.781, 23.498], [0.649, 5.418, 20.338], [4.201, 0.177, 20.34], [7.732, 0.425, 20.207], [3.703, 0.065, 14.865], [2.409, 4.952, 18.502], [8.904, 5.376, 14.873], [4.19, 10.372, 22.405], [0.794, 7.908, 19.861], [9.442, 6.533, 21.91], [6.237, 6.658, 16.299], [7.691, 10.373, 22.408], [5.941, 4.008, 22.11], [7.691, 1.24, 23.882], [2.44, 2.535, 23.505], [0.69, 10.372, 22.406], [9.443, 4.003, 22.106], [7.693, 5.119, 22.387], [0.693, 1.238, 23.882], [4.188, 8.924, 23.926], [9.629, 1.374, 19.871], [4.191, 1.238, 23.881], [0.136, 6.106, 13.902], [6.167, 5.515, 18.153], [9.518, 5.541, 18.364], [4.238, 6.197, 16.833], [5.941, 9.262, 22.118], [7.693, 3.682, 23.92], [5.94, 1.289, 21.923], [5.939, 7.78, 23.496], [9.349, 8.246, 18.219], [5.761, 1.433, 19.777], [3.938, 2.511, 19.339], [4.189, 5.119, 22.389], [2.439, 9.258, 22.114], [7.613, 8.083, 20.065], [9.441, 1.284, 21.924], [4.332, 5.327, 20.188], [7.688, 6.485, 23.86], [9.264, 9.26, 14.287], [2.477, 1.158, 19.797], [0.659, 0.034, 20.274], [7.697, 10.069, 16.37], [4.189, 3.68, 23.921], [7.712, 9.499, 18.453], [0.5, 4.171, 18.713], [9.436, 6.939, 19.815], [2.273, 0.027, 18.213], [2.153, 3.803, 15.919], [0.987, 7.129, 12.739], [6.347, 8.006, 17.849], [5.806, 8.196, 15.164], [8.208, 5.984, 12.872], [6.55, 5.089, 12.901], [9.964, 7.962, 12.166], [7.727, 5.426, 20.191], [3.745, 3.415, 16.632], [9.059, 3.014, 18.826], [7.811, 4.429, 18.457], [7.284, 8.219, 11.833], [3.24, 9.159, 14.11], [0.565, 9.575, 16.205], [8.941, 1.913, 16.371], [9.521, 0.274, 18.226], [1.912, 5.629, 15.793], [7.547, 9.087, 14.935], [4.296, 9.607, 17.184], [8.157, 4.41, 16.622], [1.341, 9.194, 13.687]]}, "structure_after_r2SCAN": {"cell_angstrom": [10.5, 10.5, 29.0], "elements": "O Si O Si O O Si Si O Si O Si O O O O Si O O O O Si Si O O O Si O O O O O Si O O O O Si O O O O Si O O Si Si Si O O O Si O O Si O O O O O O Si Si O O O O O Si Si Si Si O Hf O O Hf O O O Hf Hf O O O Hf O Hf O Hf O O Hf O O O O Hf O O O O O Hf Hf O O Hf Hf O O Hf Hf O Hf O O Hf O O O O O O O O Hf O Hf O Hf O O O O O O Hf O O O Hf Hf Hf O Ti Ti O O O Ti O O O O Ti O Ti O Sr O O Ti Sr O O", "tags": "0011100001111100010101111001100101010111011010111111001101100000000000111122222221121211112122221211111121212222222221211112222111221212111121111111111111111111111111", "positions_angstrom": [[10.264, 2.8, 5.348], [2.263, 7.018, 6.893], [7.007, 5.146, 14.719], [6.632, 9.625, 12.147], [4.087, 7.4, 10.519], [3.798, 2.827, 8.138], [10.419, 5.594, 7.388], [8.931, 3.667, 5.857], [3.517, 6.931, 5.89], [4.494, 7.469, 12.069], [6.393, 2.33, 9.48], [3.501, 2.496, 9.693], [5.551, 6.34, 12.487], [4.192, 1.024, 9.929], [2.628, 7.058, 8.473], [5.298, 7.05, 7.713], [6.586, 6.3, 8.306], [7.19, 10.323, 13.457], [7.691, 7.498, 8.371], [8.891, 6.578, 10.428], [1.378, 5.684, 6.709], [0.523, 2.027, 10.753], [0.626, 10.083, 14.69], [9.642, 2.46, 9.943], [0.489, 0.416, 10.82], [4.754, 1.205, 6.196], [3.985, 2.627, 6.533], [6.485, 10.47, 10.765], [2.606, 7.79, 17.778], [5.816, 10.239, 8.167], [1.142, 0.468, 5.978], [3.591, 8.313, 15.537], [9.658, 3.0, 8.418], [2.139, 3.309, 14.219], [2.437, 2.69, 5.985], [0.457, 2.624, 12.23], [10.167, 6.987, 8.165], [8.806, 7.304, 11.866], [1.951, 2.502, 10.113], [5.092, 8.981, 12.462], [7.506, 3.908, 5.071], [1.774, 8.702, 10.443], [5.765, 0.762, 9.541], [3.308, 9.922, 7.288], [9.963, 3.614, 14.439], [5.055, 7.336, 6.126], [0.578, 9.632, 9.874], [9.084, 7.562, 9.17], [6.325, 5.293, 9.634], [6.681, 3.788, 11.746], [9.576, 9.002, 9.685], [0.686, 2.72, 13.821], [1.452, 8.335, 6.385], [1.031, 9.946, 8.385], [2.512, 7.286, 10.072], [4.366, 3.64, 10.473], [5.306, 8.948, 5.903], [1.715, 6.323, 11.113], [3.211, 7.435, 13.018], [5.923, 6.235, 5.261], [10.247, 4.506, 8.57], [1.723, 9.815, 6.963], [6.281, 4.722, 5.832], [6.855, 5.044, 7.321], [4.933, 3.802, 5.904], [8.547, 2.899, 7.24], [9.44, 5.187, 6.167], [0.447, 2.175, 7.833], [0.943, 2.064, 6.264], [4.836, 10.209, 6.861], [3.297, 7.046, 16.491], [5.986, 3.78, 10.262], [8.567, 7.33, 15.48], [1.237, 9.545, 18.196], [1.311, 6.829, 23.902], [1.306, 9.27, 23.964], [10.06, 2.882, 23.541], [3.057, 6.878, 21.944], [4.806, 6.827, 23.901], [3.058, 1.63, 21.96], [3.057, 8.124, 23.533], [6.496, 7.206, 19.784], [4.733, 8.113, 19.666], [10.057, 9.603, 22.151], [1.288, 3.522, 16.922], [6.56, 2.882, 23.542], [6.655, 0.559, 18.3], [4.974, 4.518, 18.368], [6.943, 3.443, 18.86], [3.067, 6.996, 19.767], [6.554, 6.882, 21.943], [0.513, 1.237, 14.522], [1.31, 5.465, 22.426], [3.058, 4.348, 22.144], [8.309, 9.27, 23.966], [1.308, 4.027, 23.96], [1.514, 2.822, 19.79], [10.058, 8.126, 23.534], [1.234, 5.727, 20.36], [4.809, 0.49, 20.379], [8.335, 0.722, 20.235], [4.107, 0.27, 14.718], [2.996, 5.245, 18.57], [9.252, 5.526, 14.864], [4.808, 10.717, 22.442], [1.386, 8.22, 19.879], [10.061, 6.878, 21.947], [6.746, 6.916, 16.364], [8.309, 10.718, 22.444], [6.56, 4.353, 22.147], [8.309, 1.585, 23.919], [3.058, 2.88, 23.542], [1.308, 10.717, 22.442], [10.062, 4.348, 22.142], [8.311, 5.464, 22.423], [1.311, 1.583, 23.918], [4.806, 9.269, 23.962], [10.239, 1.66, 19.9], [4.809, 1.583, 23.917], [0.49, 6.236, 13.945], [6.734, 5.793, 18.192], [10.094, 5.818, 18.391], [4.768, 6.449, 16.87], [6.559, 9.607, 22.154], [8.312, 4.027, 23.956], [6.559, 1.634, 21.96], [6.557, 8.125, 23.533], [9.93, 8.522, 18.243], [6.366, 1.719, 19.805], [4.528, 2.782, 19.316], [4.808, 5.464, 22.425], [3.057, 9.603, 22.151], [8.204, 8.379, 20.092], [10.059, 1.629, 21.961], [4.939, 5.626, 20.212], [8.306, 6.83, 23.897], [9.7, 9.494, 14.278], [3.084, 1.424, 19.81], [1.271, 0.343, 20.305], [8.194, 10.309, 16.363], [4.807, 4.026, 23.958], [8.291, 9.768, 18.491], [1.094, 4.462, 18.732], [10.038, 7.23, 19.841], [2.873, 0.29, 18.212], [2.654, 4.03, 15.854], [1.264, 7.256, 12.75], [6.913, 8.278, 17.893], [6.278, 8.463, 15.268], [8.471, 6.039, 12.869], [6.792, 5.168, 12.952], [10.193, 8.017, 12.163], [8.322, 5.719, 20.225], [4.244, 3.703, 16.626], [9.644, 3.302, 18.868], [8.38, 4.717, 18.529], [7.535, 8.3, 11.849], [3.59, 9.34, 14.045], [1.067, 9.784, 16.2], [9.43, 2.169, 16.451], [10.106, 0.554, 18.249], [2.449, 5.863, 15.806], [7.987, 9.322, 14.926], [4.903, 9.943, 17.049], [8.662, 4.688, 16.652], [1.704, 9.382, 13.648]]}, "run_times": ["melt and quench of 2 cells with the learned potential PET-MAD, 64 runs (166 atoms): 2,059 to 6,243 s each on 4 vCPUs (AMD EPYC, Intel Xeon).", "r²SCAN relaxation, 128 runs (166 atoms): 95 to 902 s each on 16 vCPUs (AMD EPYC, Intel Xeon).", "HSE06 single point, 4 runs (166 atoms): 474 to 616 s each on 16 vCPUs (AMD EPYC)."]}